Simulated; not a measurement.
{"formula": "Ba2CdAmO6", "space_group": "Fm-3m", "property": "orbital make-up of the electronic states", "method": {"name": "r²SCAN, with Löwdin's projections of the states", "program": "our DFT code", "known_error": "In our tests on 61 crystals, our DFT code and VASP agreed within 0.05 eV on a centre and 1 point on a share nine times in ten, but another choice of orbitals often changes a share by 10 to 60% of itself, and typically moves a centre by 0.1 eV, or by 0.3 for an early metal's d and 0.7 for a metal's p."}, "notes": ["Our DFT code projects the states on free atoms' orbitals, made orthogonal by Löwdin's method, and our own script averages over energy, so counts and shares are approximate.", "A shell's centre is the mean energy of the middle 80% of its filled states, over all its element's atoms, and its marks are the means around their 10% and 90% points. Its count includes its share of the bonds, so a formally empty shell has one too.", "What a shell has below the lowest energy that is counted, as in the 2s bands of N, O and F, is left out, so its count can be short.", "In our tests against measurement (in arXiv:1505.05245 and arXiv:2007.11150), r²SCAN put the d states of Zn and Cd 1.6 to 3.2 eV too high.", "Energies are from the valence-band top, and states are counted down to −12 eV, or −17 for Ba 5p and Cd 4d. A shell may have gaps between its marks, so its centre is a mean and needn't be a level. Weight in a distant band can pull a mark far out, and the centre too.", "In reality the 5f states of Am are much changed by spin–orbit coupling and by correlation, which are left out, so their figures are only a rough guide.", "The shares of the highest filled and the lowest empty state are means over any states that are degenerate with them. Those within 0.3 eV can differ, since a flatter band nearby can outweigh that state.", "The rest of the states lies in shells that aren't named, such as most elements' outer s, or in no orbital, as between the atoms. Most metals' empty p shells aren't projected on, so their neighbours' counts and shares take in part of that weight.", "The empty d shell of Ba is projected on for the shares, and not for the counts.", "The d shells of Ba and Am are wide enough to take in part of the neighbours' states, so their weight in the filled states can be too high.", "These states are calculated without spin–orbit coupling, which would split Ba 5p.", "The remaining notes are on the crystal's structure and ground state.", "Nearly all the compounds of Am from which the hull is built are copies of like elements' compounds, so a missing competing phase is likelier than usual.", "A partly filled 5f shell has several states in r²SCAN, and a calculation can end in one that is up to 0.1 eV per atom above the lowest, with another gap and another ranking of the magnetic orders. In our tests against measurement, r²SCAN bound trivalent americium too weakly, by about 0.8 eV for each Am atom, and tetravalent by 0.4. So it can make americium divalent where it really isn't.", "r²SCAN puts the filled 5f levels of americium too high and the empty ones too low, so the real gap may be much wider than r²SCAN's, as it was by 1.5 to 2 eV in our tests of three dioxides.", "With spin–orbit coupling a gap in r²SCAN is usually too narrow, so it needn't be nearer the real one than the gap without.", "r²SCAN can choose the wrong magnetic order, or give one to a crystal that really has none."], "caution": "The crystal's structure or ground state is in some doubt; see the notes after the results.", "values": {"filled_shells": {"Ba 5p": {"electrons_per_atom": 5.9, "centre_eV": -11.63, "lower_mark_eV": -11.8, "upper_mark_eV": -11.2}, "Cd 4d": {"electrons_per_atom": 9.9, "centre_eV": -6.92, "lower_mark_eV": -7.2, "upper_mark_eV": -5.2}, "Am 6d": {"electrons_per_atom": 1.7, "centre_eV": -3.51, "lower_mark_eV": -7.8, "upper_mark_eV": -2.6}, "Am 5f": {"electrons_per_atom": 5.8, "centre_eV": -1.77, "lower_mark_eV": -3.2, "upper_mark_eV": -0.1}, "O 2p": {"electrons_per_atom": 4.9, "centre_eV": -2.37, "lower_mark_eV": -4.3, "upper_mark_eV": -0.9}}, "shares_within_0.3_eV_of_the_valence_band_top_percent": {"Am 5f": 56, "O 2p": 37, "Ba 5d": 4, "the rest": 2}, "shares_within_0.3_eV_of_the_conduction_band_bottom_percent": {"Am 5f": 71, "O 2p": 24, "Ba 5d": 3, "the rest": 2}, "shares_of_the_highest_filled_state_percent": {"Am 5f": 53, "O 2p": 43, "Ba 5d": 2, "the rest": 2}, "shares_of_the_lowest_empty_state_percent": {"Am 5f": 71, "O 2p": 24, "Ba 5d": 2, "the rest": 3}}, "structure": {"cell": {"a": 8.578}, "sites": [["Ba", "8c", 0.25, 0.25, 0.25], ["Cd", "4a", 0, 0, 0], ["Am", "4b", 0.5, 0.5, 0.5], ["O", "24e", 0.2607, 0, 0]], "relaxed_in": "r²SCAN", "starting_structure": "a guess, made by putting other elements into another crystal's structure, with its cell estimated from like compounds, by learned potentials and a fit to DFT's volumes"}, "ground_state": {"method": "r²SCAN", "program": "our DFT code", "energy_above_hull_meV_per_atom": 0, "magnetic_order": "antiferromagnetic"}, "notes_on_the_results": {"notes": ["The highest energy at which Ba 5p holds most of the states is −11.43 eV, and the next band begins 4.00 eV above that.", "The remaining notes are on the crystal's structure and ground state.", "The ground state's moments on americium are the spins alone, without the orbital moments that spin–orbit coupling brings. The real moments on americium, and their order, may be quite different, or they may vanish.", "A distortion to a lower symmetry strains the crystal by up to 0.7% and shifts atoms by up to 0.05 Å, which is averaged out in the structure that is given."]}, "run_times": {"this_property": ["Our DFT code, r²SCAN single point with density of states, 2 runs (20 atoms, 100 k-points, 567-point k-mesh for the density of states, spin-polarised): 30 to 77 s each on 16 vCPUs.", "Of these, the runs added for the analysis of the shells (methods run: r²SCAN) used 21 vCPU-minutes.", "Of these, the runs added for the analysis of the band edges (methods run: r²SCAN) used 8.0 vCPU-minutes.", "A calculation may also rest on runs that weren't added for it."]}}